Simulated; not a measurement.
{"formula": "K3Na3CdCl8", "space_group": "R-3m", "property": "refractive index and optical absorption", "method": {"name": "r²SCAN+rVV10 by independent particles, moved to HSE06's gap, without excitons, local fields, phonons or spin–orbit coupling", "program": "dft", "known_error": "In our tests on 54 crystals with direct gaps over 1.2 eV, it missed the refractive index measured below the gap by 3% on average, while Abbe numbers were about a quarter too high, and absorption near the edge was often only half the measured."}, "notes": ["The onsets rest on HSE06's gap, which is too narrow in such halides, and leave out excitons, which lower a real edge and so take back part of that error. In our tests on five, that gap lay from 1.5 eV under the measured edge of absorption to 0.3 above it.", "The remaining notes are on the crystal's structure and ground state.", "The gap of a halide in r²SCAN+rVV10 is typically 25 to 35% too narrow, by our tests."], "structure": {"cell": {"a": 8.097, "c": 21.25}, "sites": [["K", "9d", 0.5, 0, 0.5], ["Na", "9e", 0.5, 0, 0], ["Cd", "3a", 0, 0, 0], ["Cl", "6c", 0, 0, 0.26], ["Cl", "18h", 0.1576, 0.8424, 0.0694]], "relaxed_in": "r²SCAN+rVV10", "starting_structure": "a calculated one from the Alexandria database"}, "values": {"refractive_index_at_long_wavelengths": 1.6, "electronic_permittivity": 2.55, "refractive_index_at_589_nm": 1.62, "birefringence_at_long_wavelengths": 0.002, "birefringence_at_589_nm": 0.002, "abbe_number": 46, "onset_of_direct_absorption_at_1_per_μm_eV": 5.81, "onset_above_band_gap_eV": 0.24, "onset_of_direct_absorption_at_10_per_μm_eV": 6.46, "direct_absorption_at_589_nm_per_μm": 0, "efficiency_of_an_ideal_solar_cell_0.5_μm_thick_by_direct_absorption_percent": 0.0}, "ground_state": {"method": "r²SCAN+rVV10", "program": "dft", "energy_above_hull_meV_per_atom": 26, "magnetic_order": "none"}, "notes_on_the_results": {"notes": ["Every transition is moved up by 0.81 eV, which makes the least direct gap 5.59 eV, as in HSE06. The band gap in HSE06 is 5.57 eV, and without phonons nothing is absorbed between the two.", "The transition across r²SCAN+rVV10's least direct gap, at Γ, is forbidden or nearly so: its Kane energy 2|p|²/m is under 0.01 eV. The first transition at that point whose mean Kane energy is 1 eV or more lies 0.19 eV higher.", "Some polarisation reaches 1 per μm at 5.79 eV, and at 5.88 eV all of them do, a spread of 0.09 eV. By axis, it is first reached at 5.79 eV across c and 5.88 eV along c.", "Up to 13 eV, the mean ε₂, smoothed by 0.1 eV, has peaks of 0.98 at 6.9 eV, 2.1 at 8.2 eV, 3.9 at 9.5 eV and 4.5 at 12.1 eV."]}, "run_times": {"this_property": ["HSE06 single point with band energies (15 atoms, 16 k-points, bands at 2 k-points): 10 s on 16 vCPUs (AMD EPYC).", "r²SCAN+rVV10 single point with independent-particle optics (15 atoms, 50 k-points, 138 bands, k·p interpolation between the k-points): 76 s on 4 vCPUs (Intel Xeon).", "r²SCAN+rVV10 single point with independent-particle optics (15 atoms, 50 k-points, 1 k-point for the optics, 41 empty bands): 48 s on 4 vCPUs (Intel Xeon).", "Together these used 11 vCPU-minutes."]}}